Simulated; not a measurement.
{"formula": "C22H12S4", "space_group": "P-1", "property": "relaxed structure and formation energy", "method": {"name": "r²SCAN+rVV10", "program": "dft", "known_error": "On molecular and organic crystals with hydrogen in our tests, none with a Hubbard U, it put 14 formation energies 0.1 eV per atom below their measured enthalpies, and made volumes 5% too small, on average. Its competing phases and elements may have used any of our builds. Put on one zero, their energies agreed within 0.13 meV per atom in nine of ten, but about one magnetic run in fifty ended in another state."}, "notes": ["The hull is built from a list of measured and predicted phases of these elements, in the same method. Most of those were relaxed by a learned potential and then loosely by DFT, which in a few left the potential's cell as it was.", "The formation energy leaves out zero-point energy, which matters with so much hydrogen.", "The cohesive energy is relative to free atoms, and not to free molecules.", "An organic compound can lie far above the hull and still keep, since its bonds change only over high barriers.", "The groups are judged by their atoms' distances, and leave out bonds to metals.", "A label such as C1 counts that element's sites, in the structure's order.", "The formation energy is relative to graphite, H₂ molecules and orthorhombic S₈.", "Our list of phases has no other structure of this formula, so none was compared."], "caution": "Some of these results are doubtful; see the notes after them.", "structure": {"cell": {"a": 5.899, "b": 7.749, "c": 18.018, "alpha": 86.44, "beta": 82.53, "gamma": 85.46}, "sites": [["C", "2i", 0.0387, 0.0269, 0.4645], ["C", "2i", 0.0385, 0.2672, 0.2652], ["C", "2i", 0.0472, 0.2559, 0.6983], ["C", "2i", 0.0641, 0.2357, 0.776], ["C", "2i", 0.0762, 0.1746, 0.3305], ["C", "2i", 0.0879, 0.8606, 0.0981], ["C", "2i", 0.1062, 0.8427, 0.1735], ["C", "2i", 0.1029, 0.1981, 0.9299], ["C", "2i", 0.1823, 0.3668, 0.1362], ["C", "2i", 0.216, 0.2747, 0.2045], ["C", "2i", 0.2151, 0.3332, 0.6505], ["C", "2i", 0.2578, 0.2957, 0.8043], ["C", "2i", 0.2726, 0.2738, 0.8821], ["C", "2i", 0.2936, 0.0868, 0.3381], ["C", "2i", 0.3567, 0.371, 0.0778], ["C", "2i", 0.3901, 0.8077, 0.8492], ["C", "2i", 0.4054, 0.3963, 0.6788], ["C", "2i", 0.4267, 0.3773, 0.7541], ["C", "2i", 0.4281, 0.7168, 0.915], ["C", "2i", 0.4346, 0.186, 0.212], ["C", "2i", 0.4606, 0.4701, 0.535], ["C", "2i", 0.4691, 0.0923, 0.28], ["H", "2i", 0.0166, 0.4343, 0.1307], ["H", "2i", 0.0996, 0.7898, 0.3231], ["H", "2i", 0.1167, 0.1832, 0.9895], ["H", "2i", 0.1269, 0.6652, 0.7406], ["H", "2i", 0.2209, 0.9208, 0.0603], ["H", "2i", 0.2522, 0.8883, 0.1954], ["H", "2i", 0.2251, 0.8763, 0.8436], ["H", "2i", 0.2917, 0.7127, 0.9615], ["H", "2i", 0.3274, 0.4418, 0.0257], ["H", "2i", 0.3656, 0.9758, 0.7144], ["H", "2i", 0.4206, 0.3187, 0.9032], ["H", "2i", 0.429, 0.5738, 0.2242], ["S", "2i", 0.133, 0.8429, 0.5921], ["S", "2i", 0.2094, 0.3611, 0.5542], ["S", "2i", 0.321, 0.9778, 0.4243], ["S", "2i", 0.4001, 0.4998, 0.3871]], "relaxed_in": "r²SCAN+rVV10", "before_relaxation": {"source": "a measured one from the Crystallography Open Database", "space_group": "P-1", "cell": {"a": 5.929, "b": 7.85, "c": 18.07, "alpha": 86.44, "beta": 82.6, "gamma": 85.47}, "sites": [["C", "2i", 0.0334, 0.0277, 0.4651], ["C", "2i", 0.0389, 0.2702, 0.2675], ["C", "2i", 0.0536, 0.2531, 0.6967], ["C", "2i", 0.07, 0.233, 0.7741], ["C", "2i", 0.0794, 0.1764, 0.3314], ["C", "2i", 0.0804, 0.8631, 0.1007], ["C", "2i", 0.0976, 0.8473, 0.175], ["C", "2i", 0.108, 0.1972, 0.9282], ["C", "2i", 0.182, 0.3689, 0.1386], ["C", "2i", 0.2176, 0.2766, 0.2063], ["C", "2i", 0.2192, 0.332, 0.6493], ["C", "2i", 0.261, 0.2938, 0.8029], ["C", "2i", 0.277, 0.2718, 0.8799], ["C", "2i", 0.296, 0.0862, 0.339], ["C", "2i", 0.356, 0.3729, 0.0797], ["C", "2i", 0.3946, 0.8079, 0.848], ["C", "2i", 0.4071, 0.3948, 0.6784], ["C", "2i", 0.4299, 0.3781, 0.7516], ["C", "2i", 0.43, 0.7158, 0.9137], ["C", "2i", 0.4326, 0.188, 0.2126], ["C", "2i", 0.4601, 0.4702, 0.5346], ["C", "2i", 0.4669, 0.092, 0.2814], ["H", "2i", 0.0307, 0.4254, 0.1323], ["H", "2i", 0.0744, 0.7888, 0.3244], ["H", "2i", 0.1093, 0.1902, 0.9817], ["H", "2i", 0.1126, 0.6722, 0.7363], ["H", "2i", 0.1977, 0.9213, 0.0675], ["H", "2i", 0.2281, 0.8877, 0.1946], ["H", "2i", 0.2586, 0.8705, 0.8434], ["H", "2i", 0.313, 0.7102, 0.9547], ["H", "2i", 0.3257, 0.4392, 0.036], ["H", "2i", 0.3974, 0.9681, 0.7127], ["H", "2i", 0.408, 0.3079, 0.8985], ["H", "2i", 0.4441, 0.5815, 0.2313], ["S", "2i", 0.1321, 0.8406, 0.5906], ["S", "2i", 0.2107, 0.3614, 0.5531], ["S", "2i", 0.3203, 0.9775, 0.4246], ["S", "2i", 0.3989, 0.5005, 0.3876]]}}, "values": {"formation_energy_eV_per_atom": 0.073, "energy_above_hull_meV_per_atom": 175, "cohesive_energy_eV_per_atom": 5.45, "band_gap_eV": 1.64, "gap_is_direct": false, "least_direct_gap_eV": 1.73, "density_g_per_cm3": 1.65, "volume_Å3_per_atom": 10.7, "magnetic_order": "none", "covalent_groups_of_non_metals_per_formula_unit": {"C22H12S4": 1}, "dimensions_of_bonding": 0, "is_polar": false, "nearest_neighbours_Å": {"C–H": 1.08, "C–C": 1.35, "C–S": 1.74}, "neighbours": {"C1 and C21": "1 C at 1.35 Å and 2 S at 1.75 Å", "C2, C3, C6, C7, C8, C9, C13, C15, C16, C18, C19 and C22": "1 H at 1.08 to 1.09 Å and 2 C at 1.37 to 1.42 Å (C–C–C 120 to 121°)", "C4, C10, C12 and C20": "3 C at 1.41 to 1.43 Å", "C5, C11, C14 and C17": "2 C at 1.37 to 1.42 Å (120 to 121° apart) and 1 S at 1.74 to 1.75 Å", "H1, H2, H3, H4, H5, H6, H7, H8, H9, H10, H11 and H12": "1 C at 1.08 to 1.09 Å", "S1, S2, S3 and S4": "2 C at 1.74 to 1.75 Å (96° apart)"}, "lowest_mixture_of_other_formulas": [{"formula": "C", "share_of_atoms": 0.5}, {"formula": "CH4", "space_group": "I-43m", "share_of_atoms": 0.395, "formation_energy_eV_per_atom": -0.258, "structure_is_from": "the Materials Project"}, {"formula": "S", "share_of_atoms": 0.105}], "energy_above_that_mixture_meV_per_atom": 175}, "measured": ["Measured at 93 K: a = 5.929 Å, b = 7.850 Å, c = 18.070 Å, α = 86.44°, β = 82.60° and γ = 85.47° (Journal of the American Chemical Society, 2005; COD 4111800). The relaxed volume is 2.1% smaller. In the measured cell, the relaxed fractional coordinates put every atom but H within 0.07 Å of its measured place, and every H within 0.20 Å. A measured place of H is often rough, above all where it was found with X-rays, which hardly see H and put it too near the atom that it is bonded to.", "Measured: volume 10.92 Å³/atom (93 K, diffraction)."], "notes_on_the_results": {"notes": ["DFT reaches this structure both by itself and after a learned potential has taken the relaxation's first steps. No distortion of lower symmetry was looked for, except any that an order of spins or orbitals brings, so the crystal may be unstable against one.", "The strongest bonds, judged by their lengths, form separate C₂₂H₁₂S₄ groups, and the shortest contact between those is H–H at 2.34 Å. Between atoms other than H it is C–S at 3.42 Å.", "No moments survive from a start with parallel spins.", "The band gap is indirect, from Γ to the zone-boundary point k = (0.5, 0.5, 0.5). The least direct gap lies at a point near k = (−0.26, 0.44, 0.06). Here k is in the reciprocal axes of the conventional cell.", "In our tests on crystals of molecules, so narrow a gap in r²SCAN+rVV10 was typically 25 to 40% narrower than HSE06's, which may itself be too narrow."]}, "run_times": {"relaxation_and_ground_state": ["The learned potential PET-MAD, first guess at the structure, which DFT may not use (76 atoms): 58 s on 4 vCPUs (AMD EPYC).", "r²SCAN+rVV10 single point, 2 runs (76 atoms, 12 k-points, spin-polarised): 30 to 32 s each on 16 vCPUs (Intel Xeon).", "r²SCAN+rVV10 relaxation, 4 runs (76 atoms): from 28 s (12 k-points, 6 steps) to 61 s (60 k-points, 2 steps) on 16 vCPUs (Intel Xeon), summing to 3.1 min.", "r²SCAN+rVV10 single point with band energies, 3 runs (76 atoms, 12 k-points): from 26 s (bands at 15 k-points) to 51 s (bands at 55 k-points) on 16 vCPUs (Intel Xeon), summing to 1.8 min.", "Together these used 1.7 vCPU-hours."]}}